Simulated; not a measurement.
{"material": "amorphous Ge₃₄S₃₆Te₃₀", "nominal_atomic_percent": {"Ge": 34.0, "S": 36.0, "Te": 30.0}, "how_its_cells_were_made": "A learned potential (a NEP) cooled 6 melts of about 100 atoms (starting temperature 1200 K) at 0.7 K/ps, under 0.3 GPa, and another, PET-MAD, annealed them. VASP, in r²SCAN+rVV10 without spin, then relaxed each glass's atoms and volume at 0 K. The melts were cooled under a load, which was chosen to bring six trial glasses near their measured densities. So fast a quench leaves more disorder than a real glass has, and the composition may really crystallise or unmix.", "cell": "Number 2 of 6. One cell's values scatter about the glass's.", "atoms_in_the_cell": {"Ge": 34, "S": 36, "Te": 30}, "structure": {"method": "A learned potential's quench, last relaxed in r²SCAN+rVV10 by our DFT code.", "cubic_cell_side_angstrom": 14.345, "positions_angstrom": {"Ge": [[12.95, 3.58, 11.63], [13.6, 2.25, 3.58], [9.1, 3.41, 5.67], [11.76, 12.88, 8.11], [11.41, 8.88, 6.63], [8.15, 0.46, 4.14], [11.89, 0.39, 10.91], [3.19, 1.2, 13.95], [7.5, 5.5, 13.54], [8.38, 14.33, 12.12], [9.8, 2.83, 13.32], [2.98, 1.34, 11.48], [9.82, 11.18, 5.77], [5.62, 9.02, 6.43], [6.1, 1.24, 6.84], [13.42, 5.46, 4.36], [1.47, 5.06, 12.8], [5.54, 12.67, 13.69], [6.78, 9.51, 0.31], [2.84, 3.68, 1.23], [9.83, 6.01, 7.88], [14.29, 8.98, 4.27], [4.3, 13.3, 9.96], [7.04, 6.76, 9.71], [13.94, 6.73, 9.92], [6.78, 5.74, 6.36], [11.98, 10.56, 0.45], [12.81, 12.31, 11.42], [10.27, 2.74, 2.54], [5.2, 11.7, 3.75], [10.15, 12.75, 1.74], [2.1, 2.3, 5.13], [13.92, 8.79, 12.42], [7.91, 13.27, 9.37]], "S": [[5.36, 7.04, 5.3], [13.66, 4.86, 13.31], [9.26, 6.51, 9.97], [10.3, 4.39, 4.06], [11.74, 1.13, 3.03], [8.9, 12.71, 3.8], [6.92, 3.82, 5.24], [10.78, 3.87, 0.68], [12.6, 0.46, 8.64], [7.07, 11.71, 0.67], [8.29, 1.75, 2.31], [8.37, 1.05, 10.16], [12.42, 8.03, 10.9], [8.71, 12.3, 11.29], [10.74, 3.67, 11.48], [9.51, 12.81, 7.63], [6.55, 0.3, 13.4], [6.68, 10.48, 5.14], [5.99, 0.46, 4.62], [11.86, 6.72, 7.45], [13.75, 1.55, 11.83], [10.03, 0.63, 13.53], [7.66, 3.31, 13.02], [4.65, 2.79, 0.26], [13.46, 4.55, 9.67], [12.13, 11.21, 9.49], [6.2, 5.14, 8.42], [13.83, 4.11, 2.43], [8.67, 6.92, 6.22], [1.35, 2.23, 0.4], [9.76, 3.8, 7.74], [10.01, 10.46, 1.51], [11.3, 11.22, 12.78], [9.4, 1.22, 5.82], [2.46, 5.7, 0.33], [4.97, 1.04, 10.47]], "Te": [[3.44, 4.04, 3.73], [7.52, 8.06, 2.34], [5.67, 6.31, 11.86], [13.1, 12.41, 1.89], [6.31, 5.76, 1.53], [3.18, 6.71, 8.2], [8.34, 9.06, 12.56], [3.82, 9.35, 2.92], [3.15, 9.65, 6.9], [4.99, 11.3, 11.54], [1.11, 10.82, 2.77], [4.15, 9.28, 0.17], [12.43, 12.22, 5.69], [5.58, 12.77, 7.7], [3.42, 13.24, 0.74], [2.61, 3.79, 10.85], [1.69, 7.4, 11.53], [1.09, 0.4, 3.66], [3.48, 1.91, 7.24], [0.62, 6.91, 7.45], [11.76, 8.53, 3.94], [14.09, 3.2, 6.03], [14.02, 9.77, 6.86], [0.74, 11.05, 11.98], [9.66, 6.95, 13.61], [3.34, 12.27, 5.76], [6.73, 9.18, 8.8], [1.74, 13.82, 10.13], [13.07, 8.19, 0.46], [1.41, 6.86, 4.1]]}}, "density": {"method": "The volume that VASP's r²SCAN+rVV10 gave after the learned potential's quench.", "known_error": "It was about 4% under the measured density in 32 chalcogenide glasses and films.", "g_per_cm3": 4.19}, "thermal_conductivity": {"method": "Calculated by the harmonic theory of Allen and Feldman, in r²SCAN+rVV10 without spin, by our plane-wave PAW DFT code. That relaxed the cell's atoms again at its volume, to 0.003 eV/Å, and found its force constants by perturbation theory, at 300 eV and Γ. They were interpolated to 4×4×4 wavevectors, with the long-ranged forces of the Born charges. A mode's diffusivity sums its couplings to the others by the heat flux, and we gave that sum's delta function a Gaussian's standard deviation of 0.46 meV, which is four spacings of the lower half of the modes. The modes have Bose–Einstein statistics, and the structure is frozen at every temperature. Anharmonicity, the long free paths of sound waves, any electrons' heat and a film's interfaces are left out.", "known_error": "It usually reads low, and it failed its check on changes. For about 35 chalcogenide glasses and films at room temperature, it gave a median of about 0.75 of the measured value, and 0.6 to 1.15 for eight in ten. Most bulk selenides read about 0.7, as did Ge₂Sb₂Te₅, the best-measured film, while one laboratory's films and two Te-rich glasses mostly read high. It followed the changes among bulk Ge–Ga–Se glasses, but among like tellurides it did worse than assuming none. Other temperatures are unchecked, and many such glasses soften or crystallise below 600 K.", "at_300_k_w_per_m_k": 0.153, "along_x_y_and_z_at_300_k_w_per_m_k": [0.15, 0.165, 0.144], "by_temperature_w_per_m_k": {"100 K": 0.134, "150 K": 0.144, "200 K": 0.149, "250 K": 0.152, "300 K": 0.153, "400 K": 0.155, "500 K": 0.156, "600 K": 0.156}}, "dielectric_response": {"method": "Perturbation theory in r²SCAN+rVV10 by our DFT code, on one shifted k-point, with the ions' part from the harmonic modes at Γ. One soft mode can dominate that part in a cell.", "known_error": "These weren't checked against measurements, and defect levels in a quenched cell's gap can inflate them. In 99 chalcogenide cells the electronic constant was a median 6% above that of a method in VASP, and the static one 9%. In this cell, the program warned that the k-points may be too few for this response.", "electronic_dielectric_constant": 8.71, "static_dielectric_constant": 16.1, "mean_born_charges_e": {"Ge": 2.48, "S": -1.8, "Te": -0.65}}, "run_times": ["r²SCAN+rVV10 relaxation, perturbation theory with a field and Allen–Feldman sums in our DFT code (100 atoms): 781 s on 16 vCPUs (AMD EPYC)."]}